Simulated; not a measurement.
{"formula": "La2ZrS5", "space_group": "Pnma", "property": "each d shell's own U and V, and the gap and moments with them", "method": {"name": "linear response for U and V in r²SCAN, starting from the crystal as relaxed in r²SCAN", "program": "dft", "settings": {"element": "Zr"}, "run_in": "r²SCAN+U+V", "as_run": ["The DFT code calculated U and V by linear response in r²SCAN, without spin and with no atom moved, and repeated that until they were self-consistent."], "by_quantity": ["band gap: r²SCAN with its own U and V"], "in_general": "U, the repulsion within a d shell, and V, that with the ligands' p shells, come from their occupations' response to shifted levels, self-consistently in r²SCAN, on the ground state's structure and magnetic order. A U belongs to its functional and orbitals, here the 2+ ions'. Gaps missed measured ones by 0.4 eV on average in chlorides, bromides and chalcogenides, and 1 in oxides. MnF₂'s is over 3 eV too narrow. The DFT code calculates the states, their responses and each U and V. Our own scripts take means, gaps and orbitals' shares from its outputs, and the middle of any V that it gives only as a range.", "caveats": ["U and V are calculated, but the orbitals on which they act were chosen here partly for giving gaps nearer to some measured ones, perhaps including this crystal's."]}, "notes": ["The DFT code calculated U and V by linear response in r²SCAN, without spin and with no atom moved, and repeated that until they were self-consistent."], "structure": {"cell": {"a": 11.599, "b": 8.224, "c": 7.445}, "sites": [["La", "8d", 0.1724, 0.0013, 0.0529], ["Zr", "4c", 0.0093, 0.25, 0.5729], ["S", "4c", 0.0046, 0.25, 0.9417], ["S", "4c", 0.19, 0.25, 0.3576], ["S", "4c", 0.2932, 0.25, 0.8368], ["S", "8d", 0.0762, 0.5339, 0.6739]], "relaxed_in": "r²SCAN", "starting_structure": "a measured one from the Crystallography Open Database"}, "values": {"mean_U_by_linear_response_in_r²SCAN_in_eV": 3.16, "mean_V_to_the_ligands_by_linear_response_in_r²SCAN_in_eV": 0.45, "band_gap_by_r²SCAN+U+V_in_eV": 1.44, "band_gap_by_r²SCAN+U_with_its_own_U_and_no_V_in_eV": 1.45, "largest_moment_of_an_atom_by_r²SCAN+U+V_in_μB": 0}, "notes_on_the_results": {"notes": ["U: Zr 3.16 eV. V: Zr–S 0.44 eV at 2.57 Å and 0.35 to 0.49 eV at 2.75 Å, with 0.45 eV at lengths between.", "Raising the d levels of one Zr atom drives electrons out of its shell at 0.456 per eV with the potential held, and at 0.198 once the other electrons have responded. U is roughly the difference of those two rates' reciprocals.", "Occupations of the natural d orbitals, out of 1: Zr, 2.10 electrons, 0.31, 0.27, 0.24, 0.12 × 2 of each spin.", "Band gap: U and V give 1.44 eV, the same U alone gives 1.45 eV, and plain r²SCAN gives 1.42 eV.", "Within 0.3 eV of the k-mesh's band edges, the valence band is 94% S p, and the conduction band 6% S p, 3% Zr d and 91% other orbitals. Here d is counted on the 2+ ions' orbitals, and the other orbitals are all the rest, such as s bands and the other cations' empty shells."]}, "run_times": {"this_calculation": ["r²SCAN+U+V self-consistent Hubbard parameters by DFPT with ground states and bands (32 atoms, 4 k-points, 4-point q-mesh): 5.6 min on 32 vCPUs (AMD EPYC)."]}}